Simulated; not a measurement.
{"material": "monolayer Sb₂Te₃ on ZrN(100)", "family": "contacts to monolayer semiconductors", "design": {"channel": "Sb2Te3", "contact": "ZrN", "face": null}, "method": "r²SCAN+rVV10 with PAW at 420 eV and 0.1 eV of Gaussian smearing relaxes one sheet on a slab at least 6.5 Å thick, from a structure that the learned potential PET-MAD has chosen and relaxed. A metal's values are the mean of two thicknesses. The free sheet's band edges are HSE06's, with spin–orbit shifts from r²SCAN in VASP.", "check_against_measurements": {"summary": "Against published spectra of 18 monolayers on clean conductors (such as those of Bruix et al.), hole barriers were 0.20 eV off (root mean square, and 0.64 at worst), and the change from one channel to another 0.13 eV off, while three monolayer transistors' electron barriers (Xing et al. and Liu et al.) were 0.16 to 0.63 eV under the calculated ones. The change from one contact to another is much less sure: in those spectra it was 0.23 eV off, no better than predicting no change (0.20), and in devices, mostly of thicker flakes that were calculated as one sheet, it was 0.34 eV off against 0.42, a gain that rests on one laboratory's series, with only 5 of 14 large calculated changes measured at half their size or more. One more measured contact gave no result, as its relaxation didn't settle. A later comparison, with one spectrum each of MoSSe, WSSe, PtTe₂, phosphorene, arsenene and PbI₂ (such as that of Sakano et al.), was worse: their hole barriers were 0.38 eV off (0.73 for phosphorene), and a change of channel 0.41 eV, against 0.73 for predicting none. Beyond those, only the dichalcogenides of Mo and W, PtSe₂, InSe and GaSe were compared. The other properties, the metallic compounds and most of the other contacts weren't.", "properties": {"electron barrier": {"bar": "missed, with an error of 0.23 eV in a change of contact in spectra, against 0.20 for predicting no change, though it met the bar in devices and, over all the spectra, for a change of channel", "least_change_taken_as_resolved": "0.45 eV"}, "hole barrier": {"bar": "missed, with an error of 0.23 eV in a change of contact in spectra, against 0.20 for predicting no change, though it met the bar in devices and, over all the spectra, for a change of channel", "least_change_taken_as_resolved": "0.45 eV"}}, "failed": {"a barrier's change between two contacts, against spectra": "an error in a change of 0.23 eV, against a bar of 0.40 and 0.20 for predicting no change, though it beat that against devices"}}, "no_result": "The atoms were still rearranging after 50 steps of relaxation.", "run_times": ["starting structure from the learned potential PET-MAD, 2 runs (170 to 200 atoms): 114 to 128 s each on 16 vCPUs (AMD EPYC).", "r²SCAN+rVV10 relaxation in our DFT code, 4 runs (170 to 200 atoms): 5,168 to 5,851 s each on 60 vCPUs (AMD EPYC, Intel Xeon).", "r²SCAN+rVV10 single point in our DFT code (200 atoms): 477 s on 60 vCPUs (AMD EPYC).", "r²SCAN+rVV10 single points on the whole and its two parts in our DFT code (200 atoms): 645 s on 60 vCPUs (AMD EPYC)."]}